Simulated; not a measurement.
{"material": "amorphous SiO₂/largely crystalline HfO₂ with an oxide layer of Ti, at 10.9×10¹⁴ cations/cm²", "family": "thinner and thicker dipole layers between amorphous silica and largely crystalline hafnia", "design": {"dopant": "Ti", "codopant": null, "share": 50, "cations": 12}, "added_cations_1e14_per_cm2": {"Ti": 10.88}, "method": "Learned potentials made this structure. NEP89 quenched the two films, and PET-MAD relaxed them, and then, with every mass set to 25 u, melted the middle of the stack at 5000 K, held it at 3200 K for 4.5 ps, cooled it to 1400 K in 9 ps and then to 100 K, and relaxed it. r²SCAN at 500 eV (PAW, Γ point, dipole correction) then relaxed it for up to 12 steps, towards 0.12 eV/Å. Atoms tagged 0 stayed where the potentials put them, and those tagged 2 moved as one body. The undoped stacks' and crystalline oxides' values were calculated beforehand in the DFT code, with the same PAW files. A threshold shift is the vacuum step of a blank, which is the same stack with a layer of HfO₂, less this stack's. The blank's layer has as many cations as this one. What HSE06 adds to the blank is taken from a blank with eight. No cell was tested for whether bonds still join the silica to the hafnia.", "check_against_measurements": "At this dose the method failed its check. With La, Al and Y, mean shifts from the blank were 0.37 V off, where predicting no shift gives 0.29, though the three came out in the measured order. From the stack with no layer, which wasn't the check's zero, they were 0.20 V off. The measured values were interpolated or scaled from other doses, and the other elements and quantities are unchecked at this one. Measured with Ti alone, in other stacks: about +0.25 V for 1 nm of its oxide (Maeng et al., Applied Physics Letters 96, 082905, 2010).", "limits": "There is no silicon channel, gate metal or fixed charge, and the layer was put at the interface by hand. The potentials have no explicit long-range electrostatics. PET-MAD's energies favour large dipoles more than r²SCAN's do, so it probably exaggerates differences between layers. The slab's free faces can set its gap. The melt's height is fixed by an assumed volume for each oxide, which the added thickness mostly repeats.", "note": "This is one small glass. Its step scatters from glass to glass by 0.6 to 1.2 V, depending on the layer, so only the mean of many is a prediction. A state's shares are as the DFT code divides it among the atoms, and another division would give other shares.", "zero_of_the_shifts": "The blank only adds HfO₂ to HfO₂, which should shift nothing, yet its vacuum step lies 0.41 ± 0.05 V from that of the stack with no layer, for an unknown cause. So the zero of these shifts is unsure by about that much, and those from the blank were mostly more negative than the measured ones. This layer's mean shift is negative from the blank and positive from the stack with no layer, so the calculation doesn't show which way it moves a threshold.", "threshold_shift_of_all_cells_V": {"mean": -0.198, "standard_error": 0.073, "cells": 126, "mean_from_the_stack_with_no_layer": 0.211}, "r2SCAN": {"vacuum_step_hafnia_less_silica_eV": -1.468, "slab_gap_eV": 3.215, "highest_filled_state_shares": {"O": 0.95, "Si": 0.03, "Hf": 0.01, "Ti": 0.02}, "lowest_empty_state_shares": {"O": 0.24, "Si": 0.0, "Hf": 0.03, "Ti": 0.73}, "threshold_shift_V": 0.111, "largest_force_left_eV_per_angstrom": 0.047, "dopants": {"Ti": {"effective_coordination_number": 4.58, "oxygen_bond_angstrom": 1.887, "share_of_its_oxygens_on_Si": 0.21, "share_of_its_oxygens_on_Hf": 0.7}}, "Si_O_Si_bridges": 42, "oxygens_on_one_Si": 12, "O_O_bonds": 0}, "structure_from_the_learned_potentials": {"cell_angstrom": [10.5, 10.5, 30.0], "elements": "O Si O Si O O O Si Si Si Si O O O O O O O Si O O O O O O O O Si Si O O O Si Si Si Si O O O O O Si O Si Si O O Si O O O Si Si Si O O Si O O O O O O O O O O Si Si O O Si O O O O Hf O Hf O Hf O O O O O O O Hf O O O O Hf O Hf Hf Hf Hf Hf O O O O O O O O Hf Hf O O O O O O O O Hf Hf O O Hf O Hf O O Hf O Hf O Hf O O Hf O Hf O Hf Hf O Hf O O O Ti O Ti Ti O Ti O O O O O O O O Ti O O Ti Ti O O O O O Ti O Ti O O O Ti O Ti O Ti", "tags": "111000110111011110001100110111010010110011110001111000000001000001000001122112111111121221121221221122221211112111222112122222222112112122121122111111111111111111111111111111111111", "positions_angstrom": [[9.098, 4.988, 13.108], [2.468, 2.426, 12.153], [6.239, 2.837, 9.494], [8.991, 2.382, 6.398], [5.299, 9.043, 7.298], [9.316, 6.219, 5.312], [2.816, 1.213, 13.166], [8.684, 0.845, 11.615], [4.609, 7.704, 7.881], [0.905, 5.747, 10.267], [4.463, 4.855, 12.456], [1.797, 10.109, 10.208], [9.418, 9.768, 7.66], [10.202, 0.296, 11.581], [7.158, 5.323, 9.81], [1.972, 7.004, 9.992], [4.504, 4.954, 9.536], [3.86, 3.095, 8.186], [1.38, 1.75, 6.758], [6.755, 5.609, 5.305], [0.925, 2.886, 12.408], [4.474, 7.694, 9.488], [10.026, 8.776, 5.312], [5.055, 3.831, 6.046], [5.743, 4.263, 11.675], [8.358, 1.423, 10.152], [8.08, 2.36, 7.752], [3.398, 7.436, 10.685], [8.227, 9.9, 15.955], [8.187, 9.594, 14.38], [10.437, 7.407, 7.51], [6.443, 6.326, 17.222], [5.292, 5.45, 5.979], [2.692, 6.386, 6.33], [2.593, 0.82, 9.486], [8.342, 5.941, 8.938], [0.656, 5.848, 11.861], [9.89, 5.693, 9.59], [0.071, 2.704, 6.671], [8.96, 0.892, 5.694], [1.864, 4.48, 9.764], [0.542, 9.525, 11.046], [9.612, 9.163, 16.592], [7.582, 8.946, 13.022], [9.948, 10.167, 6.162], [8.339, 5.241, 7.498], [8.464, 3.611, 5.48], [7.306, 1.71, 8.99], [7.314, 6.659, 14.776], [0.717, 8.546, 12.332], [3.361, 3.71, 12.571], [4.161, 2.634, 6.664], [5.199, 0.071, 7.813], [8.218, 5.172, 5.878], [0.951, 0.298, 6.159], [2.693, 2.35, 5.992], [10.4, 7.28, 5.879], [2.547, 5.174, 7.423], [3.906, 0.121, 8.791], [10.194, 8.688, 9.95], [8.208, 7.57, 8.779], [5.4, 6.366, 7.346], [3.919, 6.022, 5.295], [6.625, 0.3, 8.52], [1.715, 1.569, 8.321], [2.862, 1.933, 10.648], [4.995, 1.237, 6.686], [9.597, 8.398, 8.51], [3.162, 4.442, 8.75], [3.12, 7.67, 7.224], [1.366, 6.71, 5.478], [5.922, 4.315, 10.069], [2.799, 4.464, 18.876], [1.897, 9.668, 24.7], [1.898, 6.17, 24.705], [8.236, 5.992, 20.79], [9.246, 4.198, 20.519], [1.896, 2.668, 24.701], [4.311, 7.753, 13.515], [8.211, 9.559, 20.561], [1.483, 2.859, 19.34], [8.063, 4.217, 18.76], [5.592, 4.366, 19.139], [0.201, 8.068, 19.028], [10.274, 0.532, 18.879], [4.302, 4.42, 22.691], [7.27, 4.206, 15.457], [9.552, 4.426, 22.69], [3.048, 7.919, 24.276], [2.962, 6.117, 20.83], [10.128, 6.904, 14.775], [9.556, 7.918, 22.692], [4.871, 1.569, 18.811], [3.044, 0.919, 24.273], [6.823, 0.921, 22.888], [10.047, 7.119, 17.155], [0.462, 9.668, 23.171], [5.713, 6.17, 23.175], [4.386, 7.834, 20.433], [5.428, 8.191, 17.281], [9.549, 0.925, 22.688], [1.577, 4.42, 22.886], [9.588, 9.672, 24.639], [9.586, 2.673, 24.641], [5.506, 6.123, 21.006], [9.59, 6.17, 24.647], [6.06, 7.922, 19.264], [8.642, 2.08, 12.666], [9.239, 7.833, 20.48], [8.492, 3.276, 16.825], [6.827, 4.422, 22.885], [3.898, 0.803, 15.894], [8.051, 2.373, 20.409], [2.458, 8.338, 19.958], [4.298, 0.92, 22.691], [7.149, 6.17, 24.704], [4.339, 9.671, 24.649], [2.894, 2.827, 20.798], [4.134, 4.459, 20.573], [8.294, 0.921, 24.273], [0.297, 9.741, 21.041], [4.339, 6.168, 24.644], [8.298, 7.919, 24.275], [1.582, 7.92, 22.885], [3.045, 4.418, 24.275], [7.146, 2.672, 24.702], [6.829, 7.919, 22.887], [5.709, 2.671, 23.175], [7.148, 9.669, 24.702], [4.148, 1.061, 20.653], [8.587, 7.113, 18.585], [5.71, 9.669, 23.176], [5.467, 2.645, 21.048], [4.971, 9.726, 21.014], [0.459, 2.67, 23.172], [0.37, 4.595, 19.46], [8.296, 4.421, 24.274], [1.573, 0.919, 22.884], [9.245, 0.704, 20.636], [0.461, 6.171, 23.175], [0.107, 2.522, 20.949], [6.868, 6.049, 19.196], [4.304, 7.926, 22.694], [4.336, 2.67, 24.643], [1.568, 9.915, 17.476], [6.551, 2.766, 19.22], [2.46, 0.646, 19.611], [8.613, 5.544, 14.845], [2.667, 0.25, 14.681], [3.026, 9.051, 14.401], [5.815, 5.589, 15.618], [3.489, 8.569, 11.798], [4.863, 5.59, 13.831], [6.894, 9.4, 16.67], [3.95, 6.774, 18.336], [10.379, 2.684, 17.515], [1.936, 4.46, 16.011], [1.084, 1.063, 15.461], [3.865, 6.223, 11.755], [1.554, 6.482, 19.668], [6.041, 8.512, 13.155], [4.513, 4.649, 16.464], [1.114, 2.953, 16.124], [9.841, 3.32, 13.194], [9.944, 3.284, 15.031], [7.06, 2.174, 17.651], [1.382, 6.442, 17.67], [0.326, 6.496, 21.046], [9.277, 5.326, 16.651], [0.051, 0.392, 17.018], [4.18, 9.557, 18.048], [3.592, 0.712, 17.681], [8.795, 0.92, 16.242], [4.711, 7.33, 15.589], [7.636, 10.173, 11.948], [3.126, 5.442, 17.329], [8.588, 7.769, 12.499], [10.227, 7.095, 12.92], [2.265, 2.185, 17.553], [1.315, 9.632, 19.372]]}, "structure_after_r2SCAN": {"cell_angstrom": [10.5, 10.5, 30.0], "elements": "O Si O Si O O O Si Si Si Si O O O O O O O Si O O O O O O O O Si Si O O O Si Si Si Si O O O O O Si O Si Si O O Si O O O Si Si Si O O Si O O O O O O O O O O Si Si O O Si O O O O Hf O Hf O Hf O O O O O O O Hf O O O O Hf O Hf Hf Hf Hf Hf O O O O O O O O Hf Hf O O O O O O O O Hf Hf O O Hf O Hf O O Hf O Hf O Hf O O Hf O Hf O Hf Hf O Hf O O O Ti O Ti Ti O Ti O O O O O O O O Ti O O Ti Ti O O O O O Ti O Ti O O O Ti O Ti O Ti", "tags": "111000110111011110001100110111010010110011110001111000000001000001000001122112111111121221121221221122221211112111222112122222222112112122121122111111111111111111111111111111111111", "positions_angstrom": [[9.123, 4.824, 13.092], [2.488, 2.357, 12.149], [6.241, 2.828, 9.479], [8.991, 2.382, 6.398], [5.299, 9.043, 7.298], [9.316, 6.219, 5.312], [2.847, 1.136, 13.148], [8.672, 0.772, 11.597], [4.609, 7.704, 7.881], [0.905, 5.736, 10.252], [4.446, 4.804, 12.429], [1.806, 10.096, 10.199], [9.418, 9.768, 7.66], [10.204, 0.265, 11.574], [7.16, 5.314, 9.81], [1.973, 6.994, 9.986], [4.508, 4.954, 9.525], [3.86, 3.095, 8.186], [1.38, 1.75, 6.758], [6.755, 5.609, 5.305], [0.937, 2.797, 12.379], [4.479, 7.677, 9.486], [10.026, 8.776, 5.312], [5.055, 3.831, 6.046], [5.731, 4.227, 11.653], [8.356, 1.395, 10.15], [8.08, 2.36, 7.752], [3.401, 7.417, 10.677], [8.262, 9.742, 15.935], [8.196, 9.469, 14.357], [10.437, 7.407, 7.51], [6.473, 6.174, 17.185], [5.292, 5.45, 5.979], [2.692, 6.386, 6.33], [2.594, 0.81, 9.476], [8.342, 5.941, 8.938], [0.659, 5.824, 11.85], [9.89, 5.69, 9.584], [0.071, 2.704, 6.671], [8.96, 0.892, 5.694], [1.863, 4.469, 9.76], [0.556, 9.507, 11.036], [9.629, 8.988, 16.569], [7.601, 8.845, 12.981], [9.948, 10.167, 6.162], [8.339, 5.241, 7.498], [8.464, 3.611, 5.48], [7.311, 1.703, 8.987], [7.352, 6.548, 14.722], [0.758, 8.542, 12.332], [3.352, 3.659, 12.573], [4.161, 2.634, 6.664], [5.199, 0.071, 7.813], [8.218, 5.172, 5.878], [0.951, 0.298, 6.159], [2.693, 2.35, 5.992], [10.4, 7.28, 5.879], [2.547, 5.174, 7.423], [3.906, 0.121, 8.791], [10.206, 8.664, 9.948], [8.208, 7.57, 8.779], [5.4, 6.366, 7.346], [3.919, 6.022, 5.295], [6.625, 0.3, 8.52], [1.715, 1.569, 8.321], [2.887, 1.914, 10.637], [4.995, 1.237, 6.686], [9.597, 8.398, 8.51], [3.162, 4.442, 8.75], [3.12, 7.67, 7.224], [1.366, 6.71, 5.478], [5.925, 4.304, 10.05], [2.87, 4.162, 18.808], [1.87, 9.43, 24.667], [1.871, 5.932, 24.671], [8.225, 5.768, 20.755], [9.264, 3.989, 20.474], [1.868, 2.43, 24.667], [4.331, 7.658, 13.484], [8.211, 9.352, 20.51], [1.498, 2.616, 19.324], [8.103, 4.021, 18.705], [5.618, 4.138, 19.089], [0.201, 7.874, 19.006], [10.32, 0.358, 18.86], [4.275, 4.183, 22.658], [7.314, 4.105, 15.423], [9.524, 4.188, 22.656], [3.02, 7.681, 24.243], [2.95, 5.86, 20.781], [10.173, 6.801, 14.747], [9.528, 7.68, 22.658], [4.887, 1.344, 18.763], [3.017, 0.681, 24.24], [6.796, 0.683, 22.854], [10.082, 6.951, 17.138], [0.434, 9.43, 23.138], [5.685, 5.932, 23.142], [4.39, 7.6, 20.397], [5.493, 8.039, 17.278], [9.521, 0.687, 22.655], [1.55, 4.183, 22.853], [9.561, 9.434, 24.606], [9.559, 2.435, 24.607], [5.492, 5.879, 20.967], [9.563, 5.932, 24.613], [6.09, 7.707, 19.263], [8.596, 1.973, 12.682], [9.228, 7.625, 20.452], [8.517, 3.137, 16.784], [6.8, 4.184, 22.852], [3.912, 0.582, 15.866], [8.064, 2.149, 20.328], [2.458, 8.103, 19.952], [4.271, 0.682, 22.657], [7.122, 5.932, 24.67], [4.312, 9.433, 24.615], [2.902, 2.583, 20.779], [4.146, 4.211, 20.528], [8.266, 0.683, 24.239], [0.282, 9.507, 21.01], [4.312, 5.93, 24.611], [8.271, 7.681, 24.241], [1.555, 7.682, 22.851], [3.017, 4.18, 24.241], [7.118, 2.434, 24.668], [6.802, 7.681, 22.853], [5.681, 2.433, 23.141], [7.121, 9.431, 24.668], [4.178, 0.823, 20.616], [8.611, 6.899, 18.554], [5.683, 9.431, 23.142], [5.474, 2.42, 21.009], [4.978, 9.489, 20.988], [0.432, 2.433, 23.138], [0.412, 4.356, 19.45], [8.269, 4.183, 24.241], [1.546, 0.682, 22.851], [9.243, 0.488, 20.604], [0.434, 5.933, 23.142], [0.101, 2.294, 20.924], [6.874, 5.831, 19.162], [4.277, 7.688, 22.66], [4.308, 2.432, 24.61], [1.563, 9.668, 17.462], [6.555, 2.538, 19.142], [2.488, 0.402, 19.599], [8.656, 5.431, 14.797], [2.681, 0.099, 14.624], [2.978, 8.882, 14.388], [5.864, 5.492, 15.559], [3.527, 8.54, 11.793], [4.858, 5.53, 13.803], [6.936, 9.269, 16.68], [3.998, 6.545, 18.334], [10.389, 2.511, 17.482], [1.972, 4.247, 16.005], [1.106, 0.854, 15.416], [3.843, 6.179, 11.746], [1.547, 6.29, 19.655], [6.066, 8.399, 13.11], [4.55, 4.538, 16.387], [1.131, 2.754, 16.091], [9.848, 3.168, 13.184], [9.984, 3.1, 15.01], [7.04, 2.034, 17.533], [1.411, 6.232, 17.688], [0.294, 6.262, 21.012], [9.337, 5.172, 16.596], [0.093, 0.218, 17.003], [4.183, 9.331, 18.06], [3.602, 0.477, 17.644], [8.85, 0.748, 16.236], [4.804, 7.262, 15.55], [7.652, 10.071, 11.907], [3.165, 5.228, 17.326], [8.622, 7.675, 12.462], [10.282, 7.085, 12.907], [2.226, 1.903, 17.53], [1.32, 9.415, 19.354]]}, "run_times": ["melt and quench of 2 cells with the learned potential PET-MAD, 64 runs (180 atoms): 2,387 to 5,662 s each on 4 vCPUs (AMD EPYC, Intel Xeon).", "r²SCAN relaxation, 128 runs (180 atoms): 97 to 650 s each on 16 vCPUs (AMD EPYC, Intel Xeon).", "HSE06 single point, 4 runs (180 atoms): 464 to 600 s each on 16 vCPUs (AMD EPYC)."]}